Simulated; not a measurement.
{"formula": "Ag5Au7", "space_group": "C2/m", "property": "relaxed structure and formation energy", "method": {"name": "r²SCAN", "program": "dft", "known_error": "On alloys and other crystals with few anions or none in our tests, it missed measured formation enthalpies by 0.05 eV per atom and volumes by 1.5% on average. Its competing phases and elements may have used any of our builds. Put on one zero, their energies agreed within 0.13 meV per atom in nine of ten, but about one magnetic run in fifty ended in another state."}, "notes": ["A learned potential took the relaxation's first steps, and DFT finished it. No distortion of lower symmetry was looked for, except any that an order of spins or orbitals brings, so the crystal may be unstable against one.", "The values with spin–orbit coupling rest on a further run, with no atom moved. All the others leave it out.", "The hull is built from a list of measured and predicted phases of these elements, in the same method. Most of those were relaxed by a learned potential and then loosely by DFT, which in a few left the potential's cell as it was.", "In our tests the cohesive energies of 22 transition metals missed by 0.4 eV per atom on average, and a compound carries its elements' errors in proportion.", "The states at the Fermi level are averaged over about 0.1 eV.", "A label such as Ag1 counts that element's sites, in the structure's order.", "The formation energy is relative to fcc Ag and fcc Au."], "structure": {"cell": {"a": 5.039, "b": 8.734, "c": 9.633, "beta": 99.74}, "sites": [["Ag", "2a", 0, 0, 0], ["Ag", "4h", 0, 0.1662, 0.5], ["Ag", "4i", 0.2491, 0, 0.7506], ["Au", "2d", 0, 0.5, 0.5], ["Au", "4g", 0, 0.3328, 0], ["Au", "8j", 0.248, 0.3336, 0.7484]], "relaxed_in": "r²SCAN", "before_relaxation": {"source": "a calculated one from the Alexandria database", "space_group": "P-1", "cell": {"a": 5.085, "b": 5.089, "c": 9.746, "alpha": 85.53, "beta": 79.73, "gamma": 60.24}, "sites": [["Ag", "1a", 0, 0, 0], ["Ag", "2i", 0.1659, 0.6678, 0.5], ["Ag", "2i", 0.2497, 0.0001, 0.2496], ["Au", "1f", 0.5, 0, 0.5], ["Au", "2i", 0.0854, 0.3323, 0.7487], ["Au", "2i", 0.3324, 0.3346, 0.0001], ["Au", "2i", 0.4181, 0.6675, 0.7486]]}}, "values": {"formation_energy_eV_per_atom": -0.066, "energy_above_hull_meV_per_atom": 6, "cohesive_energy_eV_per_atom": 3.26, "band_gap_eV": 0.0, "states_at_fermi_level_per_eV_per_atom": 0.26, "unenhanced_sommerfeld_coefficient_mJ_per_K2_per_mol_of_atoms": 0.6, "density_g_per_cm3": 15.25, "volume_Å3_per_atom": 17.41, "magnetic_order": "none", "formation_energy_with_spin_orbit_eV_per_atom": -0.063, "band_gap_with_spin_orbit_eV": 0.0, "states_at_fermi_level_with_spin_orbit_per_eV_per_atom": 0.26, "dimensions_of_bonding": 3, "is_polar": false, "nearest_neighbours_Å": {"Ag–Ag": 2.89, "Ag–Au": 2.89, "Au–Au": 2.9}, "neighbours": {"Ag1": "2 Ag at 2.89 Å and 10 Au (6 at 2.91 and 4 at 2.93 Å) [cuboctahedron]", "Ag2": "7 Au (2 at 2.89, 2 at 2.90 and 3 at 2.91 Å) and 5 Ag (1 at 2.90 and 4 at 2.91 Å) [cuboctahedron]", "Ag3": "3 Ag (1 at 2.89 and 2 at 2.91 Å) and 9 Au at 2.91 Å [cuboctahedron]", "Au1": "4 Au at 2.90 Å and 8 Ag at 2.91 Å [cuboctahedron]", "Au2": "7 Au (4 at 2.91, 1 at 2.92 and 2 at 2.93 Å) and 5 Ag at 2.91 Å [cuboctahedron]", "Au3": "6 Ag at 2.89 to 2.93 Å and 6 Au (1 at 2.90, 4 at 2.91 and 1 at 2.93 Å) [cuboctahedron]"}, "lowest_mixture_of_other_formulas": [{"formula": "Ag2Au3", "space_group": "P4/m", "share_of_atoms": 0.833, "formation_energy_eV_per_atom": -0.071, "structure_is_from": "OQMD"}, {"formula": "AgAu", "space_group": "P4/mmm", "share_of_atoms": 0.167, "formation_energy_eV_per_atom": -0.079, "structure_is_by_analogy": true}], "energy_above_that_mixture_meV_per_atom": 6}, "notes_on_the_results": {"notes": ["The crystal's relaxation began in space group P-1 with 12 atoms in the primitive cell, and ended within 0.03 Å of the higher symmetry of space group C2/m.", "No other structure of this formula was found to lie lower.", "No lower state came from starting with parallel spins."]}, "run_times": {"relaxation_and_ground_state": ["The learned potential PET-MAD, first guess at the structure, which DFT may not use (12 atoms): 9 s on 4 vCPUs (AMD EPYC).", "r²SCAN single point (12 atoms, 60 k-points, spin-polarised): 27 s on 4 vCPUs (Intel Xeon).", "r²SCAN single point, 3 runs (12 atoms, 168 k-points, light settings): from 5 s to 11 s (spin-polarised) on 16 vCPUs (AMD EPYC), summing to 26 s.", "r²SCAN relaxation, 2 runs (12 atoms): 42 s (224 k-points, 6 steps) and 56 s (500 k-points, 4 steps) on 16 vCPUs (Intel Xeon).", "r²SCAN single point with band energies (12 atoms, 224 k-points, bands at 595 k-points): 71 s on 16 vCPUs (Intel Xeon).", "r²SCAN single point with density of states (12 atoms, 108 k-points, 864-point k-mesh for the density of states): 29 s on 16 vCPUs (Intel Xeon).", "r²SCAN+SOC single point with density of states (12 atoms, 108 k-points, 864-point k-mesh for the density of states): 92 s on 16 vCPUs (Intel Xeon).", "Together these used 87 vCPU-minutes."]}}